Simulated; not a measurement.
{"formula": "Ba5Ta2O9(O2)", "space_group": "C2/c", "property": "lattice thermal conductivity", "of": {"temperature_K": 300}, "method": {"name": "the phonons' Boltzmann equation by relaxation times, with three-phonon and isotope scattering, and wave-like tunnelling between branches, on forces from r²SCAN", "program": "The DFT code and phono3py 4.13, with our own scripts for the force constants", "known_error": "In our tests near 300 K, some in PBEsol, crystals that were too anharmonic for this method or had imaginary modes came out at 0.3 to 4 times the measured value."}, "notes": ["The crystal is taken as perfectly ordered, and any mixing of its elements on one kind of site, as in a solid solution, would usually lower the conductivity, and greatly if their masses differ widely.", "An element's sites are numbered in the order in which the structure lists them.", "Wavevectors q are in the reciprocal axes of the conventional cell. After ≡ comes the shortest equivalent one.", "The values leave out spin–orbit coupling.", "The remaining notes are on the crystal's structure and ground state.", "In a wide-gap oxide of Ti, V, Nb, Ta, Mo or W, the gap in r²SCAN is typically 0 to 15% below the measured edge of absorption, by our tests."], "caution": "Some of these results are doubtful; see the notes after them.", "values": {"conductivity_W_per_m_K": null}, "structure": {"cell": {"a": 6.081, "b": 10.473, "c": 18.379, "beta": 91.6}, "sites": [["Ba", "4e", 0, 0.1628, 0.25], ["Ba", "8f", 0.0013, 0.4992, 0.3615], ["Ba", "8f", 0.0102, 0.1641, 0.4771], ["Ta", "8f", 0.0086, 0.1674, 0.6702], ["O", "4e", 0, 0.6859, 0.25], ["O", "8f", 0.0271, 0.0067, 0.6234], ["O", "8f", 0.1055, 0.4635, 0.5008], ["O", "8f", 0.2069, 0.2438, 0.8925], ["O", "8f", 0.2187, 0.0972, 0.757], ["O", "8f", 0.2403, 0.256, 0.3722]], "relaxed_in": "r²SCAN", "starting_structure": "a guess, made by putting other elements into another crystal's structure, and relaxing or resizing it with learned potentials"}, "ground_state": {"method": "r²SCAN", "program": "dft", "energy_above_hull_meV_per_atom": 0, "magnetic_order": "none"}, "notes_on_the_results": {"notes": ["The conductivity isn't settled, since the fitted force constants give imaginary phonons, among them one of 8i cm⁻¹ at the zone-boundary point q = (1, 0, 0) ≡ (0, 1, 0) (in the Brillouin zone of C2/c), with 46% of its kinetic energy on O (34% on O3), 36% on Ba (27% on Ba3) and 18% on Ta, which may be the fit's error or a real instability.", "With the imaginary modes simply left out, phono3py gives 0.74 W/(m K) at 300 K, as a mean over directions, with principal values from 0.74 to 0.76. That is by relaxation times and tunnelling, and without four-phonon scattering. It may be far off, and counts as no value. In our test in DFT, five real crystals with modes of up to 110i cm⁻¹ came out at 0.3 to 1.9 times their measured conductivities.", "Its harmonic spectrum, by frozen waves, leaves it unsettled whether any mode is imaginary. The lowest came out at 9i cm⁻¹ at the zone-boundary point q = (1, 0, 0) ≡ (0, 1, 0)."]}, "run_times": {"this_property": ["Drawing of randomly displaced supercells: 4 s on 4 vCPUs (AMD EPYC).", "r²SCAN single point, 74 runs: from 10 s (108 atoms, 2 k-points) to 45 s (180 atoms, 3 k-points) on 16 vCPUs, summing to 28 min.", "r²SCAN DFPT permittivity and Born charges with their ground state (36 atoms, 24 k-points, further k-points of its own for the field's response): 36 s on 16 vCPUs (AMD EPYC).", "phono3py, harmonic phonons, after a fit of force constants to given forces (36 atoms, 126 q-points): 8.6 min on 16 vCPUs (AMD EPYC).", "phono3py, phonon Boltzmann transport by relaxation times with three-phonon scattering, after a fit of force constants to given forces (36 atoms, 126 q-points): 14 min on 16 vCPUs (AMD EPYC).", "Together these used 14 vCPU-hours."]}}